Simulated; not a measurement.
{"formula": "Bi2Cu5B4O14", "space_group": "P-1", "property": "magnetic ground state among collinear orders", "method": {"name": "r²SCAN", "program": "dft", "known_error": "On insulators without a U in our tests, it told rightly whether a magnet has a net moment or is an antiferromagnet in 124 of 135, missed measured ordered moments by 0.4 μB on average, and gave an order to 9 of 22 that really have none. Its competing phases and elements may have used one too. Put on one zero, their energies agreed within 0.13 meV per atom in nine of ten, but about one magnetic run in fifty ended in another state."}, "notes": ["The moments are spins alone, and a site's is that within a sphere whose radius is about 0.4 of its atom's shortest bond.", "A label such as Cu1 counts that element's sites, in the structure's order.", "The values with spin–orbit coupling rest on a further run, with no atom moved and the spins started along c. All the others leave it out.", "r²SCAN binds monovalent Cu in oxides too weakly against divalent Cu and the metal, by about 0.1 eV for each Cu atom in our test against measurement. So it makes Cu₂O unstable against CuO and Cu, though the real one is stable."], "caution": "Some of these results are doubtful; see the notes after them.", "structure": {"cell": {"a": 3.525, "b": 9.123, "c": 10.129, "alpha": 68.03, "beta": 81.93, "gamma": 83.18}, "sites": [["Bi", "2i", 0.0104, 0.3551, 0.3275], ["Cu", "1a", 0, 0, 0], ["Cu", "1e", 0.5, 0.5, 0], ["Cu", "1f", 0.5, 0, 0.5], ["Cu", "2i", 0.4494, 0.8216, 0.8475], ["B", "2i", 0.0124, 0.8663, 0.3087], ["B", "2i", 0.3672, 0.7053, 0.1683], ["O", "2i", 0.0663, 0.1273, 0.5585], ["O", "2i", 0.1023, 0.0116, 0.8086], ["O", "2i", 0.1454, 0.3431, 0.118], ["O", "2i", 0.215, 0.7298, 0.294], ["O", "2i", 0.3874, 0.8276, 0.0399], ["O", "2i", 0.4426, 0.8031, 0.6648], ["O", "2i", 0.4905, 0.5534, 0.178]], "relaxed_in": "r²SCAN", "starting_structure": "a calculated one from the Open Quantum Materials Database"}, "values": {"magnetic_order": "ferrimagnetic", "kind_of_order_is_decided_in_this_method": true, "net_moment_μB_per_formula_unit": 1.0, "magnetisation_T": 0.039, "site_moments_μB": {"Cu1": -0.69, "Cu4": 0.66, "Cu3": -0.67, "Cu2": 0.66, "O1": -0.05, "O3": 0.18, "O7": 0.05}, "with_spin_orbit": {"sizes_of_spin_moments_μB": {"Cu": 0.66, "O": {"from": 0.01, "to": 0.18}}, "net_spin_moment_μB_per_formula_unit": 1.0}, "without_it_on_the_same_k_points": {"sizes_of_spin_moments_μB": {"Cu": 0.67, "O": {"from": 0.01, "to": 0.18}}, "net_spin_moment_μB_per_formula_unit": 1.0}, "list_of_orders": [{"order": "the ground state's order (spins opposed in none of the Cu2–Cu4 pairs at 2.77 Å, all of the Cu1–Cu4 pairs at 2.83 Å, all of the Cu3–Cu4 pairs at 3.26 Å and all of the Cu1–Cu4 pairs at 3.50 Å)", "energy_meV_per_magnetic_atom": -5.7}, {"order": "spins opposed in none of the Cu2–Cu4 pairs at 2.77 Å, none of the Cu1–Cu4 pairs at 2.83 Å, all of the Cu3–Cu4 pairs at 3.26 Å and none of the Cu1–Cu4 pairs at 3.50 Å", "energy_meV_per_magnetic_atom": -3.4}, {"order": "spins opposed in none of the Cu2–Cu4 pairs at 2.77 Å, all of the Cu1–Cu4 pairs at 2.83 Å, none of the Cu3–Cu4 pairs at 3.26 Å and all of the Cu1–Cu4 pairs at 3.50 Å", "energy_meV_per_magnetic_atom": -1.7}, {"order": "parallel spins", "energy_meV_per_magnetic_atom": 0}, {"order": "spins opposed in all of the Cu2–Cu4 pairs at 2.77 Å, all of the Cu1–Cu4 pairs at 2.83 Å, all of the Cu3–Cu4 pairs at 3.26 Å and none of the Cu1–Cu4 pairs at 3.50 Å", "energy_meV_per_magnetic_atom": 1.0}]}, "ground_state": {"method": "r²SCAN", "program": "dft", "energy_above_hull_meV_per_atom": 28}, "notes_on_the_results": {"notes": ["By their coarse meshes of k-points, the list's energies can be several meV off.", "The crystal's relaxation began in space group P1 with 25 atoms in the primitive cell, and ended within 0.03 Å of the higher symmetry of space group P-1.", "Spins are parallel out to 2.75 Å, and opposed in all of the Cu1–Cu4 pairs at 2.85 Å and in all of the Cu3–Cu4 pairs at 3.27 Å.", "This is the lowest state found from 21 collinear starts. The list's distances and energies, per Cu, are from rougher runs with fewer k-points, on the structure relaxed from parallel spins. With the two compared states relaxed and with the full k-points, this state lies 6.6 meV per Cu below parallel spins. The list leaves out further states, from −0.5 up.", "Without a U, the gap in r²SCAN of a compound with moments on an open d shell can be several times too narrow."]}}